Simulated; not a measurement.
{"formula": "Mg3Ga2Cl8", "space_group": "C2/m", "property": "band gap", "method": {"name": "HSE06, without phonons or spin–orbit coupling, but for the values that name the coupling", "program": "dft"}, "notes": ["HSE06's band edges were sought on its k-mesh, at points where the ground state's bands lie at or near their edges, and where its own levels pointed to a narrower gap. So a place that symmetry doesn't fix is usually taken from those bands, and is only rough.", "Coordinates of k are in the reciprocal axes of the conventional cell."], "structure": {"cell": {"a": 14.783, "b": 7.336, "c": 6.368, "beta": 107.62}, "sites": [["Mg", "2a", 0, 0, 0], ["Mg", "4h", 0, 0.2564, 0.5], ["Ga", "4i", 0.2847, 0, 0.8478], ["Cl", "4i", 0.0968, 0, 0.3988], ["Cl", "4i", 0.3948, 0, 0.5607], ["Cl", "8j", 0.0975, 0.2376, 0.8946]], "relaxed_in": "r²SCAN+rVV10", "starting_structure": "a calculated one from the Alexandria database"}, "values": {"band_gap_eV": 4.93, "gap_type": "indirect, but nearly direct", "valence_top_at": "near k = (1, 0.19, 0)", "conduction_bottom_at": "near k = (0.6, 0.16, −0.34)", "least_direct_gap_eV": 4.94, "least_direct_gap_at": "zone-boundary point k = (1, 0, 0)", "band_gap_with_spin_orbit_eV": 4.93}, "ground_state": {"method": "r²SCAN+rVV10", "program": "dft", "energy_above_hull_meV_per_atom": 84, "band_gap_eV": 4.25, "magnetic_order": "none"}, "notes_on_the_results": {"notes": ["Spin–orbit coupling doesn't change the gap in r²SCAN on this structure, and so is taken not to change HSE06's."], "on_the_method": {"known_error": "In our tests on ten ionic halides to which it gave 4 to 6 eV, HSE06 was 1.1 to 2.6 eV narrower than the measured band gap."}}, "run_times": {"this_property": ["HSE06 single point with band energies (13 atoms, 24 k-points, bands at 10 k-points): 19 s on 16 vCPUs (Intel Xeon).", "r²SCAN single point, 2 runs (13 atoms): 11 s (30 k-points) and 18 s (120 k-points) on 4 vCPUs (Intel Xeon).", "r²SCAN single point with band energies (13 atoms, 30 k-points, bands at 92 k-points): 12 s on 16 vCPUs (Intel Xeon).", "r²SCAN single point with band energies, 2 runs (13 atoms, 30 k-points): 11 s (bands at 17 k-points) and 13 s (bands at 26 k-points) on 4 vCPUs (Intel Xeon).", "r²SCAN+SOC single point with band energies (13 atoms, 30 k-points, with a search for the band edges over many further k-points): 8 s on 16 vCPUs (AMD EPYC).", "Together these used 14 vCPU-minutes.", "Of these, the runs added for a study of the band edges with spin–orbit coupling (methods run: r²SCAN, r²SCAN+SOC) used 8.9 vCPU-minutes.", "A calculation may also rest on runs that weren't added for it."]}}